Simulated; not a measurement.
{"material": "amorphous Nb₀.₇Si₀.₃O₂.₃₅ on 4H-SiC", "family": "amorphous insulators on GaN and silicon carbide", "design": {"channel": "4H-SiC", "host": "Nb", "guest": "Si", "share": 0.3, "nitrogen": 0}, "what": "one periodic stack of amorphous Nb₀.₇Si₀.₃O₂.₃₅ and 4H-SiC(0001), with two interfaces", "formula": "Nb20C120H24O80Si129", "method": "Quenched from the melt with the learned potential PET-MAD, and partly relaxed in r²SCAN with the channel's inner planes held. The barriers use this stack's line-up, HSE06 edges for the channel, and dielectric-dependent PBE0 edges for the vibrating glass. The channel is two mirrored halves, whose backs are capped with hydrogen and face each other across a gap.", "check_against_measurements": {"summary": "Barriers for holes were compared with 18 photoemission values from three groups, mostly of simple oxides on GaN. A change of insulator within one group's values was 0.63 eV off, against 1.03 eV for predicting no change, but among the metal oxides alone it was hardly better than predicting no change. Barriers for electrons failed the same check (1.6 eV off, no better than no change), and oxynitrides, the interface's own dipole and the other properties are unchecked.", "properties": {"barrier for holes": {"bar": "missed, with an error in a change of 0.63 eV, where 0.5 was allowed and predicting no change gives 1.03", "least_change_taken_as_resolved": "0.65 eV"}}, "failed": {"barrier for electrons": "an error in a change of 1.63 eV, against a bar of 0.50 and 1.60 for predicting no change"}}, "known_limit": "Against 12 measured cases on GaN and SiC, ten of this method's conduction edges were within about 0.8 eV, as often high as low. MgO's was about 3 eV too low, and that of an oxide of Al and Ti 1.5 eV too high. So a change in the barrier for electrons between insulators was no better than predicting none.", "caveats": ["By our own rule, a cell is partly crystallised if its cations' strongest Bragg peak is over half a perfect crystal's. Glassy ones have 0.15 to 0.4 of it, and some lie between.", "The hybrid's gaps of these glasses can miss those of real films by about 2 eV either way. Silica's is 9.9 eV against a measured 8.9 (Afanas'ev and Stesmans, 2000), and MgO's barriers on GaN are 2.3 eV for holes and 0.1 for electrons, against a measured 1.2 and 2.8 (Supardan and colleagues, 2019)."], "quench_ps": 13.8, "partly_crystallised": false, "strongest_bragg_peak_of_the_cations": 0.261, "barriers_ev": {"electrons": 0.139, "holes": 2.438}, "r2scan_gap_at_one_k_point_ev": 1.686, "largest_force_left_ev_angstrom": 0.321, "structure_from_learned_potential": {"lattice_angstrom": [[9.228, 5.328, 0.0], [-9.228, 5.328, 0.0], [0.0, 0.0, 50.464]], "sites_fractional": [["Si", 0.9995, 0.4986, 0.5424], ["Si", 0.1654, 0.8398, 0.5441], ["Si", 0.9982, 0.0006, 0.5429], ["Si", 0.1679, 0.3397, 0.5429], ["Si", 0.3293, 0.6645, 0.5446], ["Si", 0.3338, 0.1757, 0.543], ["Si", 0.5006, 0.5085, 0.5433], ["Si", 0.6667, 0.835, 0.5438], ["Si", 0.4998, 0.0045, 0.544], ["Si", 0.6676, 0.3386, 0.5431], ["Si", 0.831, 0.664, 0.5419], ["Si", 0.8361, 0.1713, 0.5428], ["C", 0.1661, 0.6711, 0.532], ["C", 0.3336, 0.0053, 0.5316], ["C", 0.1648, 0.1694, 0.5309], ["C", 0.3337, 0.5039, 0.5301], ["C", 0.4979, 0.835, 0.5324], ["C", 0.5018, 0.3398, 0.531], ["C", 0.668, 0.6708, 0.5302], ["C", 0.8322, 0.002, 0.5312], ["C", 0.6665, 0.1699, 0.5314], ["C", 0.8337, 0.5, 0.5298], ["C", 0.9981, 0.8336, 0.5306], ["C", 0.001, 0.335, 0.5296], ["Si", 0.1667, 0.6676, 0.4938], ["Si", 0.3334, 0.0008, 0.4936], ["Si", 0.1662, 0.1672, 0.4933], ["Si", 0.3334, 0.5008, 0.4932], ["Si", 0.4993, 0.8333, 0.4939], ["Si", 0.5004, 0.3346, 0.4933], ["Si", 0.6668, 0.6675, 0.4931], ["Si", 0.8331, 0.0001, 0.4934], ["Si", 0.6664, 0.1673, 0.4935], ["Si", 0.8332, 0.4997, 0.4928], ["Si", 0.9997, 0.8331, 0.4932], ["Si", 0.0003, 0.3335, 0.4928], ["C", 0.1667, 0.5, 0.4808], ["C", 0.3333, 0.8333, 0.4808], ["C", 0.1667, 1.0, 0.4808], ["C", 0.3333, 0.3333, 0.4808], ["C", 0.5, 0.6667, 0.4808], ["C", 0.5, 0.1667, 0.4808], ["C", 0.6667, 0.5, 0.4808], ["C", 0.8333, 0.8333, 0.4808], ["C", 0.6667, 1.0, 0.4808], ["C", 0.8333, 0.3333, 0.4808], ["C", 0.0, 0.6667, 0.4808], ["C", 0.0, 0.1667, 0.4808], ["Si", 0.1667, 0.5, 0.4433], ["Si", 0.3333, 0.8333, 0.4433], ["Si", 0.1667, 1.0, 0.4433], ["Si", 0.3333, 0.3333, 0.4433], ["Si", 0.5, 0.6667, 0.4433], ["Si", 0.5, 0.1667, 0.4433], ["Si", 0.6667, 0.5, 0.4433], ["Si", 0.8333, 0.8333, 0.4433], ["Si", 0.6667, 1.0, 0.4433], ["Si", 0.8333, 0.3333, 0.4433], ["Si", 0.0, 0.6667, 0.4433], ["Si", 0.0, 0.1667, 0.4433], ["C", 0.1667, 0.6667, 0.4308], ["C", 0.3333, 0.0, 0.4308], ["C", 0.1667, 0.1667, 0.4308], ["C", 0.3333, 0.5, 0.4308], ["C", 0.5, 0.8333, 0.4308], ["C", 0.5, 0.3333, 0.4308], ["C", 0.6667, 0.6667, 0.4308], ["C", 0.8333, 0.0, 0.4308], ["C", 0.6667, 0.1667, 0.4308], ["C", 0.8333, 0.5, 0.4308], ["C", 0.0, 0.8333, 0.4308], ["C", 0.0, 0.3333, 0.4308], ["Si", 0.1667, 0.6667, 0.3934], ["Si", 0.3333, 0.0, 0.3934], ["Si", 0.1667, 0.1667, 0.3934], ["Si", 0.3333, 0.5, 0.3934], ["Si", 0.5, 0.8333, 0.3934], ["Si", 0.5, 0.3333, 0.3934], ["Si", 0.6667, 0.6667, 0.3934], ["Si", 0.8333, 0.0, 0.3934], ["Si", 0.6667, 0.1667, 0.3934], ["Si", 0.8333, 0.5, 0.3934], ["Si", 0.0, 0.8333, 0.3934], ["Si", 0.0, 0.3333, 0.3934], ["C", 1.0, 0.5, 0.381], ["C", 0.1667, 0.8333, 0.381], ["C", 0.0, 0.0, 0.381], ["C", 0.1667, 0.3333, 0.381], ["C", 0.3333, 0.6667, 0.381], ["C", 0.3333, 0.1667, 0.381], ["C", 0.5, 0.5, 0.381], ["C", 0.6667, 0.8333, 0.381], ["C", 0.5, 1.0, 0.381], ["C", 0.6667, 0.3333, 0.381], ["C", 0.8333, 0.6667, 0.381], ["C", 0.8333, 0.1667, 0.381], ["Si", 1.0, 0.5, 0.3435], ["Si", 0.1667, 0.8333, 0.3435], ["Si", 0.0, 0.0, 0.3435], ["Si", 0.1667, 0.3333, 0.3435], ["Si", 0.3333, 0.6667, 0.3435], ["Si", 0.3333, 0.1667, 0.3435], ["Si", 0.5, 0.5, 0.3435], ["Si", 0.6667, 0.8333, 0.3435], ["Si", 0.5, 1.0, 0.3435], ["Si", 0.6667, 0.3333, 0.3435], ["Si", 0.8333, 0.6667, 0.3435], ["Si", 0.8333, 0.1667, 0.3435], ["C", 0.1667, 0.6667, 0.331], ["C", 0.3333, 0.0, 0.331], ["C", 0.1667, 0.1667, 0.331], ["C", 0.3333, 0.5, 0.331], ["C", 0.5, 0.8333, 0.331], ["C", 0.5, 0.3333, 0.331], ["C", 0.6667, 0.6667, 0.331], ["C", 0.8333, 0.0, 0.331], ["C", 0.6667, 0.1667, 0.331], ["C", 0.8333, 0.5, 0.331], ["C", 0.0, 0.8333, 0.331], ["C", 0.0, 0.3333, 0.331], ["H", 0.1667, 0.6667, 0.3098], ["H", 0.3333, 0.0, 0.3098], ["H", 0.1667, 0.1667, 0.3098], ["H", 0.3333, 0.5, 0.3098], ["H", 0.5, 0.8333, 0.3098], ["H", 0.5, 0.3333, 0.3098], ["H", 0.6667, 0.6667, 0.3098], ["H", 0.8333, 0.0, 0.3098], ["H", 0.6667, 0.1667, 0.3098], ["H", 0.8333, 0.5, 0.3098], ["H", 0.0, 0.8333, 0.3098], ["H", 0.0, 0.3333, 0.3098], ["Si", 0.0023, 0.5039, 0.001], ["Si", 0.1688, 0.8338, 0.002], ["Si", 0.0041, 0.0012, 0.999], ["Si", 0.1695, 0.337, 0.0006], ["Si", 0.3373, 0.6703, 0.9993], ["Si", 0.3346, 0.1669, 0.0018], ["Si", 0.5039, 0.5019, 0.9993], ["Si", 0.6642, 0.8314, 0.9994], ["Si", 0.497, 0.9993, 0.9999], ["Si", 0.6722, 0.3327, 0.9988], ["Si", 0.8329, 0.6674, 0.0016], ["Si", 0.834, 0.1667, 0.9999], ["C", 0.1693, 0.6677, 0.0127], ["C", 0.3336, 1.0, 0.014], ["C", 0.1671, 0.168, 0.0125], ["C", 0.3369, 0.5026, 0.0123], ["C", 0.5011, 0.8364, 0.0126], ["C", 0.5044, 0.3346, 0.0114], ["C", 0.6678, 0.6675, 0.0129], ["C", 0.8358, 0.9998, 0.011], ["C", 0.6662, 0.1647, 0.012], ["C", 0.8339, 0.5005, 0.0128], ["C", 0.0014, 0.8348, 0.0126], ["C", 0.0003, 0.335, 0.0123], ["Si", 0.1675, 0.6668, 0.0501], ["Si", 0.3336, 0.9997, 0.0506], ["Si", 0.1663, 0.1667, 0.05], ["Si", 0.3343, 0.5008, 0.0496], ["Si", 0.5001, 0.834, 0.0497], ["Si", 0.5013, 0.334, 0.0495], ["Si", 0.6664, 0.6666, 0.05], ["Si", 0.8338, 0.9998, 0.0493], ["Si", 0.6662, 0.1661, 0.0496], ["Si", 0.8329, 0.4996, 0.0501], ["Si", 0.0002, 0.834, 0.0501], ["Si", 0.9999, 0.3337, 0.0499], ["C", 0.1667, 0.5, 0.0623], ["C", 0.3333, 0.8333, 0.0623], ["C", 0.1667, 1.0, 0.0623], ["C", 0.3333, 0.3333, 0.0623], ["C", 0.5, 0.6667, 0.0623], ["C", 0.5, 0.1667, 0.0623], ["C", 0.6667, 0.5, 0.0623], ["C", 0.8333, 0.8333, 0.0623], ["C", 0.6667, 1.0, 0.0623], ["C", 0.8333, 0.3333, 0.0623], ["C", 0.0, 0.6667, 0.0623], ["C", 0.0, 0.1667, 0.0623], ["Si", 0.1667, 0.5, 0.0998], ["Si", 0.3333, 0.8333, 0.0998], ["Si", 0.1667, 1.0, 0.0998], ["Si", 0.3333, 0.3333, 0.0998], ["Si", 0.5, 0.6667, 0.0998], ["Si", 0.5, 0.1667, 0.0998], ["Si", 0.6667, 0.5, 0.0998], ["Si", 0.8333, 0.8333, 0.0998], ["Si", 0.6667, 1.0, 0.0998], ["Si", 0.8333, 0.3333, 0.0998], ["Si", 0.0, 0.6667, 0.0998], ["Si", 0.0, 0.1667, 0.0998], ["C", 0.1667, 0.6667, 0.1123], ["C", 0.3333, 0.0, 0.1123], ["C", 0.1667, 0.1667, 0.1123], ["C", 0.3333, 0.5, 0.1123], ["C", 0.5, 0.8333, 0.1123], ["C", 0.5, 0.3333, 0.1123], ["C", 0.6667, 0.6667, 0.1123], ["C", 0.8333, 0.0, 0.1123], ["C", 0.6667, 0.1667, 0.1123], ["C", 0.8333, 0.5, 0.1123], ["C", 0.0, 0.8333, 0.1123], ["C", 0.0, 0.3333, 0.1123], ["Si", 0.1667, 0.6667, 0.1497], ["Si", 0.3333, 0.0, 0.1497], ["Si", 0.1667, 0.1667, 0.1497], ["Si", 0.3333, 0.5, 0.1497], ["Si", 0.5, 0.8333, 0.1497], ["Si", 0.5, 0.3333, 0.1497], ["Si", 0.6667, 0.6667, 0.1497], ["Si", 0.8333, 0.0, 0.1497], ["Si", 0.6667, 0.1667, 0.1497], ["Si", 0.8333, 0.5, 0.1497], ["Si", 0.0, 0.8333, 0.1497], ["Si", 0.0, 0.3333, 0.1497], ["C", 1.0, 0.5, 0.1621], ["C", 0.1667, 0.8333, 0.1621], ["C", 0.0, 0.0, 0.1621], ["C", 0.1667, 0.3333, 0.1621], ["C", 0.3333, 0.6667, 0.1621], ["C", 0.3333, 0.1667, 0.1621], ["C", 0.5, 0.5, 0.1621], ["C", 0.6667, 0.8333, 0.1621], ["C", 0.5, 1.0, 0.1621], ["C", 0.6667, 0.3333, 0.1621], ["C", 0.8333, 0.6667, 0.1621], ["C", 0.8333, 0.1667, 0.1621], ["Si", 1.0, 0.5, 0.1996], ["Si", 0.1667, 0.8333, 0.1996], ["Si", 0.0, 0.0, 0.1996], ["Si", 0.1667, 0.3333, 0.1996], ["Si", 0.3333, 0.6667, 0.1996], ["Si", 0.3333, 0.1667, 0.1996], ["Si", 0.5, 0.5, 0.1996], ["Si", 0.6667, 0.8333, 0.1996], ["Si", 0.5, 1.0, 0.1996], ["Si", 0.6667, 0.3333, 0.1996], ["Si", 0.8333, 0.6667, 0.1996], ["Si", 0.8333, 0.1667, 0.1996], ["C", 0.1667, 0.6667, 0.2121], ["C", 0.3333, 0.0, 0.2121], ["C", 0.1667, 0.1667, 0.2121], ["C", 0.3333, 0.5, 0.2121], ["C", 0.5, 0.8333, 0.2121], ["C", 0.5, 0.3333, 0.2121], ["C", 0.6667, 0.6667, 0.2121], ["C", 0.8333, 0.0, 0.2121], ["C", 0.6667, 0.1667, 0.2121], ["C", 0.8333, 0.5, 0.2121], ["C", 0.0, 0.8333, 0.2121], ["C", 0.0, 0.3333, 0.2121], ["H", 0.1667, 0.6667, 0.2333], ["H", 0.3333, 0.0, 0.2333], ["H", 0.1667, 0.1667, 0.2333], ["H", 0.3333, 0.5, 0.2333], ["H", 0.5, 0.8333, 0.2333], ["H", 0.5, 0.3333, 0.2333], ["H", 0.6667, 0.6667, 0.2333], ["H", 0.8333, 0.0, 0.2333], ["H", 0.6667, 0.1667, 0.2333], ["H", 0.8333, 0.5, 0.2333], ["H", 0.0, 0.8333, 0.2333], ["H", 0.0, 0.3333, 0.2333], ["O", 0.8342, 0.1767, 0.9674], ["O", 0.9846, 0.9496, 0.6707], ["O", 0.3464, 0.6801, 0.9674], ["O", 0.045, 0.6073, 0.7165], ["O", 0.2853, 0.6644, 0.7392], ["O", 0.1562, 0.2132, 0.9249], ["O", 0.4566, 0.6495, 0.777], ["Si", 0.324, 0.5609, 0.7562], ["Nb", 0.8359, 0.2875, 0.8749], ["O", 0.6783, 0.3539, 0.5764], ["Si", 0.1979, 0.6182, 0.7107], ["O", 0.2182, 0.6309, 0.6312], ["Nb", 0.634, 0.4445, 0.6891], ["O", 0.8454, 0.6735, 0.9686], ["O", 0.4101, 0.4094, 0.7993], ["O", 0.89, 0.0176, 0.7428], ["O", 0.2821, 0.992, 0.6697], ["O", 0.4477, 0.6359, 0.6206], ["O", 0.9679, 0.7983, 0.6138], ["O", 0.8178, 0.6403, 0.5744], ["O", 0.9838, 0.4902, 0.8687], ["Nb", 0.176, 0.0631, 0.6839], ["O", 0.7664, 0.498, 0.718], ["Si", 0.9158, 0.6159, 0.7314], ["O", 0.7488, 0.2084, 0.9102], ["O", 0.8515, 0.4915, 0.9244], ["O", 0.164, 0.0528, 0.7206], ["O", 0.2676, 0.0105, 0.9271], ["Nb", 0.241, 0.7793, 0.6533], ["O", 0.7647, 0.6379, 0.8775], ["Nb", 0.8975, 0.3302, 0.6021], ["O", 0.019, 0.7937, 0.9199], ["O", 0.3091, 0.3529, 0.6165], ["O", 0.4662, 0.9988, 0.9671], ["O", 0.2824, 0.7392, 0.6874], ["O", 0.9905, 0.4786, 0.5744], ["O", 0.5884, 0.7305, 0.9164], ["Nb", 0.8305, 0.307, 0.9416], ["O", 0.5072, 0.5315, 0.575], ["Nb", 0.617, 0.6866, 0.6042], ["Nb", 0.8259, 0.654, 0.7888], ["O", 0.1621, 0.8637, 0.5765], ["O", 0.6478, 0.3257, 0.6682], ["O", 0.7722, 0.6345, 0.6705], ["O", 0.314, 0.4991, 0.9273], ["O", 0.8674, 0.5723, 0.8192], ["O", 0.6489, 0.5556, 0.7676], ["O", 0.4593, 0.2122, 0.6191], ["O", 0.1784, 0.8446, 0.9686], ["O", 0.4174, 0.9242, 0.6326], ["O", 0.5022, 0.0184, 0.5769], ["Nb", 0.8687, 0.5674, 0.8562], ["O", 0.3609, 0.4599, 0.7379], ["O", 0.1584, 0.1378, 0.7726], ["O", 0.6656, 0.828, 0.5763], ["Nb", 0.5276, 0.0842, 0.6124], ["O", 0.0171, 0.2639, 0.8807], ["Nb", 0.2106, 0.2971, 0.7924], ["Si", 0.1697, 0.3624, 0.937], ["O", 0.7208, 0.1751, 0.6207], ["O", 0.3262, 0.1426, 0.9698], ["O", 0.7435, 0.8106, 0.6313], ["O", 0.1814, 0.0582, 0.6147], ["O", 0.6982, 0.3293, 0.9668], ["O", 0.6667, 0.658, 0.8109], ["O", 0.0214, 0.3641, 0.9305], ["Si", 0.0762, 0.9253, 0.5948], ["O", 0.9468, 0.8496, 0.7832], ["O", 0.0185, 0.9974, 0.9659], ["O", 0.2234, 0.252, 0.6755], ["O", 0.8351, 0.9248, 0.8556], ["O", 0.1874, 0.4408, 0.7755], ["Nb", 0.4912, 0.6526, 0.9446], ["O", 0.7176, 0.363, 0.8639], ["O", 0.9993, 0.9885, 0.5752], ["O", 0.8535, 0.4721, 0.6154], ["Nb", 0.9032, 0.8396, 0.8788], ["O", 0.8463, 0.1842, 0.5749], ["Si", 0.3189, 0.2157, 0.6063], ["O", 0.1054, 0.2315, 0.824], ["Nb", 0.9625, 0.6498, 0.9442], ["O", 0.3121, 0.6432, 0.5769], ["O", 0.909, 0.9431, 0.9121], ["O", 0.0885, 0.0508, 0.8731], ["Nb", 0.9946, 0.1324, 0.8554], ["O", 0.9419, 0.7803, 0.7303], ["Nb", 0.0824, 0.0184, 0.9302], ["O", 0.6435, 0.8116, 0.9681], ["O", 0.1684, 0.3362, 0.9688], ["O", 0.5146, 0.5126, 0.9671], ["Nb", 0.8887, 0.7824, 0.6493], ["O", 0.6593, 0.5386, 0.6156], ["O", 0.8114, 0.1582, 0.8492], ["O", 0.0158, 0.7724, 0.8612], ["O", 0.1946, 0.4742, 0.7002], ["Nb", 0.2564, 0.4973, 0.605], ["Si", 0.5424, 0.5715, 0.789], ["Nb", 0.013, 0.9643, 0.7486], ["O", 0.4989, 0.5399, 0.682], ["Nb", 0.3414, 0.4112, 0.6998], ["O", 0.0575, 0.3631, 0.6202], ["Si", 0.3223, 0.0007, 0.9562], ["Si", 0.7538, 0.503, 0.5954], ["O", 0.3366, 0.197, 0.5749], ["O", 0.9101, 0.5839, 0.7634], ["O", 0.4497, 0.3142, 0.7069], ["O", 0.0548, 0.7397, 0.6563], ["O", 0.0013, 0.5204, 0.9684], ["O", 0.1753, 0.3593, 0.5748]]}, "structure_after_r2scan": {"lattice_angstrom": [[9.228, 5.328, 0.0], [-9.228, 5.328, 0.0], [0.0, 0.0, 50.464]], "sites_fractional": [["Si", 0.9985, 0.4951, 0.5422], ["Si", 0.1643, 0.8356, 0.5438], ["Si", 0.998, 0.9965, 0.5431], ["Si", 0.1679, 0.3352, 0.5422], ["Si", 0.3285, 0.6608, 0.5444], ["Si", 0.3335, 0.1715, 0.5426], ["Si", 0.498, 0.5048, 0.5435], ["Si", 0.6672, 0.8316, 0.5441], ["Si", 0.4997, 0.0009, 0.5441], ["Si", 0.6665, 0.3345, 0.5425], ["Si", 0.8296, 0.6601, 0.542], ["Si", 0.8363, 0.1681, 0.5423], ["C", 0.1655, 0.668, 0.5319], ["C", 0.3334, 0.0016, 0.5316], ["C", 0.1643, 0.1651, 0.5307], ["C", 0.3327, 0.5008, 0.5298], ["C", 0.4981, 0.8318, 0.5327], ["C", 0.5008, 0.3368, 0.5309], ["C", 0.6669, 0.6672, 0.5304], ["C", 0.8324, 0.9988, 0.5312], ["C", 0.6661, 0.1664, 0.5312], ["C", 0.8332, 0.4974, 0.5297], ["C", 0.9969, 0.8298, 0.5306], ["C", 0.001, 0.3323, 0.5293], ["Si", 0.1665, 0.667, 0.4938], ["Si", 0.3334, 0.0001, 0.4936], ["Si", 0.1659, 0.1664, 0.4933], ["Si", 0.3333, 0.5004, 0.4931], ["Si", 0.4994, 0.8326, 0.4941], ["Si", 0.5003, 0.3344, 0.4934], ["Si", 0.6665, 0.6668, 0.4933], ["Si", 0.8332, 0.9995, 0.4935], ["Si", 0.6663, 0.1666, 0.4934], ["Si", 0.8333, 0.4994, 0.4928], ["Si", 0.9993, 0.8324, 0.4932], ["Si", 0.0003, 0.3331, 0.4927], ["C", 0.1667, 0.5, 0.4808], ["C", 0.3333, 0.8333, 0.4808], ["C", 0.1667, 1.0, 0.4808], ["C", 0.3333, 0.3333, 0.4808], ["C", 0.5, 0.6667, 0.4808], ["C", 0.5, 0.1667, 0.4808], ["C", 0.6667, 0.5, 0.4808], ["C", 0.8333, 0.8333, 0.4808], ["C", 0.6667, 1.0, 0.4808], ["C", 0.8333, 0.3333, 0.4808], ["C", 0.0, 0.6667, 0.4808], ["C", 0.0, 0.1667, 0.4808], ["Si", 0.1667, 0.5, 0.4433], ["Si", 0.3333, 0.8333, 0.4433], ["Si", 0.1667, 1.0, 0.4433], ["Si", 0.3333, 0.3333, 0.4433], ["Si", 0.5, 0.6667, 0.4433], ["Si", 0.5, 0.1667, 0.4433], ["Si", 0.6667, 0.5, 0.4433], ["Si", 0.8333, 0.8333, 0.4433], ["Si", 0.6667, 1.0, 0.4433], ["Si", 0.8333, 0.3333, 0.4433], ["Si", 0.0, 0.6667, 0.4433], ["Si", 0.0, 0.1667, 0.4433], ["C", 0.1667, 0.6667, 0.4308], ["C", 0.3333, 0.0, 0.4308], ["C", 0.1667, 0.1667, 0.4308], ["C", 0.3333, 0.5, 0.4308], ["C", 0.5, 0.8333, 0.4308], ["C", 0.5, 0.3333, 0.4308], ["C", 0.6667, 0.6667, 0.4308], ["C", 0.8333, 0.0, 0.4308], ["C", 0.6667, 0.1667, 0.4308], ["C", 0.8333, 0.5, 0.4308], ["C", 0.0, 0.8333, 0.4308], ["C", 0.0, 0.3333, 0.4308], ["Si", 0.1667, 0.6667, 0.3934], ["Si", 0.3333, 0.0, 0.3934], ["Si", 0.1667, 0.1667, 0.3934], ["Si", 0.3333, 0.5, 0.3934], ["Si", 0.5, 0.8333, 0.3934], ["Si", 0.5, 0.3333, 0.3934], ["Si", 0.6667, 0.6667, 0.3934], ["Si", 0.8333, 0.0, 0.3934], ["Si", 0.6667, 0.1667, 0.3934], ["Si", 0.8333, 0.5, 0.3934], ["Si", 0.0, 0.8333, 0.3934], ["Si", 0.0, 0.3333, 0.3934], ["C", 1.0, 0.5, 0.381], ["C", 0.1667, 0.8333, 0.381], ["C", 0.0, 0.0, 0.381], ["C", 0.1667, 0.3333, 0.381], ["C", 0.3333, 0.6667, 0.381], ["C", 0.3333, 0.1667, 0.381], ["C", 0.5, 0.5, 0.381], ["C", 0.6667, 0.8333, 0.381], ["C", 0.5, 1.0, 0.381], ["C", 0.6667, 0.3333, 0.381], ["C", 0.8333, 0.6667, 0.381], ["C", 0.8333, 0.1667, 0.381], ["Si", 1.0, 0.5, 0.3435], ["Si", 0.1667, 0.8333, 0.3435], ["Si", 0.0, 0.0, 0.3435], ["Si", 0.1667, 0.3333, 0.3435], ["Si", 0.3333, 0.6667, 0.3435], ["Si", 0.3333, 0.1667, 0.3435], ["Si", 0.5, 0.5, 0.3435], ["Si", 0.6667, 0.8333, 0.3435], ["Si", 0.5, 1.0, 0.3435], ["Si", 0.6667, 0.3333, 0.3435], ["Si", 0.8333, 0.6667, 0.3435], ["Si", 0.8333, 0.1667, 0.3435], ["C", 0.1667, 0.6667, 0.331], ["C", 0.3333, 0.0, 0.331], ["C", 0.1667, 0.1667, 0.331], ["C", 0.3333, 0.5, 0.331], ["C", 0.5, 0.8333, 0.331], ["C", 0.5, 0.3333, 0.331], ["C", 0.6667, 0.6667, 0.331], ["C", 0.8333, 0.0, 0.331], ["C", 0.6667, 0.1667, 0.331], ["C", 0.8333, 0.5, 0.331], ["C", 0.0, 0.8333, 0.331], ["C", 0.0, 0.3333, 0.331], ["H", 0.1667, 0.6667, 0.3098], ["H", 0.3333, 0.0, 0.3098], ["H", 0.1667, 0.1667, 0.3098], ["H", 0.3333, 0.5, 0.3098], ["H", 0.5, 0.8333, 0.3098], ["H", 0.5, 0.3333, 0.3098], ["H", 0.6667, 0.6667, 0.3098], ["H", 0.8333, 0.0, 0.3098], ["H", 0.6667, 0.1667, 0.3098], ["H", 0.8333, 0.5, 0.3098], ["H", 0.0, 0.8333, 0.3098], ["H", 0.0, 0.3333, 0.3098], ["Si", 0.0012, 0.5029, 0.0012], ["Si", 0.1663, 0.8316, 0.0021], ["Si", 0.0042, 0.0015, 0.9971], ["Si", 0.1694, 0.3373, 0.0004], ["Si", 0.339, 0.6684, 0.999], ["Si", 0.3327, 0.166, 0.0011], ["Si", 0.5019, 0.5001, 0.0005], ["Si", 0.6646, 0.8322, 0.9991], ["Si", 0.493, 0.9981, 0.9988], ["Si", 0.6715, 0.3326, 0.999], ["Si", 0.8321, 0.666, 0.002], ["Si", 0.8342, 0.167, 0.9998], ["C", 0.1703, 0.6668, 0.0124], ["C", 0.3315, 0.9991, 0.0136], ["C", 0.1664, 0.1679, 0.0119], ["C", 0.3362, 0.5015, 0.0128], ["C", 0.5011, 0.8368, 0.012], ["C", 0.503, 0.333, 0.0114], ["C", 0.6667, 0.6675, 0.0128], ["C", 0.8355, 0.9994, 0.0104], ["C", 0.6644, 0.1632, 0.0115], ["C", 0.833, 0.4997, 0.0132], ["C", 0.0002, 0.8345, 0.0123], ["C", 0.0004, 0.3347, 0.0124], ["Si", 0.1678, 0.6665, 0.05], ["Si", 0.3332, 0.9995, 0.0504], ["Si", 0.1659, 0.1664, 0.0496], ["Si", 0.334, 0.5005, 0.0499], ["Si", 0.5003, 0.8344, 0.0495], ["Si", 0.5008, 0.3334, 0.0495], ["Si", 0.6663, 0.6668, 0.0501], ["Si", 0.8339, 0.9997, 0.049], ["Si", 0.6657, 0.1654, 0.0494], ["Si", 0.8327, 0.4994, 0.0502], ["Si", 0.0, 0.8343, 0.0499], ["Si", 0.9999, 0.3335, 0.0499], ["C", 0.1667, 0.5, 0.0623], ["C", 0.3333, 0.8333, 0.0623], ["C", 0.1667, 1.0, 0.0623], ["C", 0.3333, 0.3333, 0.0623], ["C", 0.5, 0.6667, 0.0623], ["C", 0.5, 0.1667, 0.0623], ["C", 0.6667, 0.5, 0.0623], ["C", 0.8333, 0.8333, 0.0623], ["C", 0.6667, 1.0, 0.0623], ["C", 0.8333, 0.3333, 0.0623], ["C", 0.0, 0.6667, 0.0623], ["C", 0.0, 0.1667, 0.0623], ["Si", 0.1667, 0.5, 0.0998], ["Si", 0.3333, 0.8333, 0.0998], ["Si", 0.1667, 1.0, 0.0998], ["Si", 0.3333, 0.3333, 0.0998], ["Si", 0.5, 0.6667, 0.0998], ["Si", 0.5, 0.1667, 0.0998], ["Si", 0.6667, 0.5, 0.0998], ["Si", 0.8333, 0.8333, 0.0998], ["Si", 0.6667, 1.0, 0.0998], ["Si", 0.8333, 0.3333, 0.0998], ["Si", 0.0, 0.6667, 0.0998], ["Si", 0.0, 0.1667, 0.0998], ["C", 0.1667, 0.6667, 0.1123], ["C", 0.3333, 0.0, 0.1123], ["C", 0.1667, 0.1667, 0.1123], ["C", 0.3333, 0.5, 0.1123], ["C", 0.5, 0.8333, 0.1123], ["C", 0.5, 0.3333, 0.1123], ["C", 0.6667, 0.6667, 0.1123], ["C", 0.8333, 0.0, 0.1123], ["C", 0.6667, 0.1667, 0.1123], ["C", 0.8333, 0.5, 0.1123], ["C", 0.0, 0.8333, 0.1123], ["C", 0.0, 0.3333, 0.1123], ["Si", 0.1667, 0.6667, 0.1497], ["Si", 0.3333, 0.0, 0.1497], ["Si", 0.1667, 0.1667, 0.1497], ["Si", 0.3333, 0.5, 0.1497], ["Si", 0.5, 0.8333, 0.1497], ["Si", 0.5, 0.3333, 0.1497], ["Si", 0.6667, 0.6667, 0.1497], ["Si", 0.8333, 0.0, 0.1497], ["Si", 0.6667, 0.1667, 0.1497], ["Si", 0.8333, 0.5, 0.1497], ["Si", 0.0, 0.8333, 0.1497], ["Si", 0.0, 0.3333, 0.1497], ["C", 1.0, 0.5, 0.1621], ["C", 0.1667, 0.8333, 0.1621], ["C", 0.0, 0.0, 0.1621], ["C", 0.1667, 0.3333, 0.1621], ["C", 0.3333, 0.6667, 0.1621], ["C", 0.3333, 0.1667, 0.1621], ["C", 0.5, 0.5, 0.1621], ["C", 0.6667, 0.8333, 0.1621], ["C", 0.5, 1.0, 0.1621], ["C", 0.6667, 0.3333, 0.1621], ["C", 0.8333, 0.6667, 0.1621], ["C", 0.8333, 0.1667, 0.1621], ["Si", 1.0, 0.5, 0.1996], ["Si", 0.1667, 0.8333, 0.1996], ["Si", 0.0, 0.0, 0.1996], ["Si", 0.1667, 0.3333, 0.1996], ["Si", 0.3333, 0.6667, 0.1996], ["Si", 0.3333, 0.1667, 0.1996], ["Si", 0.5, 0.5, 0.1996], ["Si", 0.6667, 0.8333, 0.1996], ["Si", 0.5, 1.0, 0.1996], ["Si", 0.6667, 0.3333, 0.1996], ["Si", 0.8333, 0.6667, 0.1996], ["Si", 0.8333, 0.1667, 0.1996], ["C", 0.1667, 0.6667, 0.2121], ["C", 0.3333, 0.0, 0.2121], ["C", 0.1667, 0.1667, 0.2121], ["C", 0.3333, 0.5, 0.2121], ["C", 0.5, 0.8333, 0.2121], ["C", 0.5, 0.3333, 0.2121], ["C", 0.6667, 0.6667, 0.2121], ["C", 0.8333, 0.0, 0.2121], ["C", 0.6667, 0.1667, 0.2121], ["C", 0.8333, 0.5, 0.2121], ["C", 0.0, 0.8333, 0.2121], ["C", 0.0, 0.3333, 0.2121], ["H", 0.1667, 0.6667, 0.2333], ["H", 0.3333, 0.0, 0.2333], ["H", 0.1667, 0.1667, 0.2333], ["H", 0.3333, 0.5, 0.2333], ["H", 0.5, 0.8333, 0.2333], ["H", 0.5, 0.3333, 0.2333], ["H", 0.6667, 0.6667, 0.2333], ["H", 0.8333, 0.0, 0.2333], ["H", 0.6667, 0.1667, 0.2333], ["H", 0.8333, 0.5, 0.2333], ["H", 0.0, 0.8333, 0.2333], ["H", 0.0, 0.3333, 0.2333], ["O", 0.8406, 0.1827, 0.9673], ["O", 0.002, 0.9017, 0.6737], ["O", 0.357, 0.6709, 0.9672], ["O", 0.9972, 0.5317, 0.7139], ["O", 0.2264, 0.5689, 0.7385], ["O", 0.1588, 0.2244, 0.9251], ["O", 0.4026, 0.5419, 0.7727], ["Si", 0.2661, 0.4577, 0.7527], ["Nb", 0.8136, 0.259, 0.8763], ["O", 0.6768, 0.3462, 0.5756], ["Si", 0.158, 0.5604, 0.7089], ["O", 0.2331, 0.6088, 0.6324], ["Nb", 0.6058, 0.397, 0.6834], ["O", 0.8374, 0.6645, 0.9691], ["O", 0.353, 0.3083, 0.7981], ["O", 0.8788, 0.9634, 0.7342], ["O", 0.2828, 0.9532, 0.6695], ["O", 0.4607, 0.6335, 0.6196], ["O", 0.9667, 0.7893, 0.6145], ["O", 0.8125, 0.6326, 0.5747], ["O", 0.9496, 0.4649, 0.8698], ["Nb", 0.2065, 0.0395, 0.6888], ["O", 0.7162, 0.4236, 0.7149], ["Si", 0.8667, 0.5393, 0.7289], ["O", 0.7471, 0.2121, 0.9131], ["O", 0.8626, 0.5056, 0.9253], ["O", 0.1528, 0.9704, 0.7234], ["O", 0.2412, 0.9902, 0.9268], ["Nb", 0.2447, 0.7511, 0.6542], ["O", 0.6854, 0.5674, 0.8771], ["Nb", 0.9025, 0.3222, 0.6018], ["O", 0.9649, 0.7883, 0.9206], ["O", 0.3172, 0.3415, 0.6166], ["O", 0.4534, 0.9917, 0.9661], ["O", 0.2565, 0.7007, 0.6904], ["O", 0.9874, 0.4718, 0.5741], ["O", 0.6339, 0.6918, 0.9173], ["Nb", 0.8394, 0.3194, 0.9431], ["O", 0.4965, 0.5262, 0.5753], ["Nb", 0.6323, 0.6852, 0.6048], ["Nb", 0.7749, 0.5737, 0.7873], ["O", 0.1576, 0.8537, 0.5763], ["O", 0.6199, 0.277, 0.6632], ["O", 0.7613, 0.5853, 0.6693], ["O", 0.3269, 0.5088, 0.9267], ["O", 0.8456, 0.5455, 0.8205], ["O", 0.5954, 0.4489, 0.7669], ["O", 0.4593, 0.1914, 0.618], ["O", 0.1701, 0.8364, 0.9684], ["O", 0.4217, 0.9017, 0.6328], ["O", 0.5031, 0.0103, 0.5771], ["Nb", 0.8243, 0.5322, 0.8578], ["O", 0.3023, 0.3706, 0.7306], ["O", 0.1015, 0.0395, 0.7747], ["O", 0.6712, 0.8235, 0.5767], ["Nb", 0.5307, 0.065, 0.6132], ["O", 0.0071, 0.254, 0.8797], ["Nb", 0.152, 0.1993, 0.7937], ["Si", 0.1767, 0.3734, 0.937], ["O", 0.7261, 0.162, 0.6201], ["O", 0.3267, 0.143, 0.969], ["O", 0.7504, 0.791, 0.6342], ["O", 0.1819, 0.048, 0.6143], ["O", 0.6975, 0.3315, 0.9668], ["O", 0.6074, 0.5644, 0.8085], ["O", 0.0307, 0.3792, 0.9302], ["Si", 0.0736, 0.9149, 0.5951], ["O", 0.8711, 0.7642, 0.7779], ["O", 0.019, 0.9998, 0.9645], ["O", 0.1603, 0.1843, 0.6749], ["O", 0.8048, 0.8784, 0.8646], ["O", 0.1348, 0.3342, 0.7722], ["Nb", 0.5055, 0.6455, 0.9451], ["O", 0.6872, 0.3173, 0.863], ["O", 0.9978, 0.9794, 0.5754], ["O", 0.8516, 0.4605, 0.6151], ["Nb", 0.807, 0.7607, 0.8904], ["O", 0.8503, 0.1792, 0.5744], ["Si", 0.3217, 0.2015, 0.6059], ["O", 0.0565, 0.1482, 0.8268], ["Nb", 0.9686, 0.6631, 0.9455], ["O", 0.3092, 0.6357, 0.5768], ["O", 0.8737, 0.9561, 0.9153], ["O", 0.0793, 0.0407, 0.8831], ["Nb", 0.9679, 0.0893, 0.8619], ["O", 0.8945, 0.7036, 0.7265], ["Nb", 0.0606, 0.023, 0.9249], ["O", 0.6462, 0.8088, 0.9671], ["O", 0.1767, 0.35, 0.9687], ["O", 0.5114, 0.5083, 0.9677], ["Nb", 0.8941, 0.7523, 0.6511], ["O", 0.6522, 0.5209, 0.6146], ["O", 0.7799, 0.1037, 0.8557], ["O", 0.9445, 0.7226, 0.8713], ["O", 0.1635, 0.432, 0.6928], ["Nb", 0.2714, 0.4877, 0.6034], ["Si", 0.4861, 0.4668, 0.7869], ["Nb", 0.9749, 0.8858, 0.745], ["O", 0.4661, 0.4754, 0.6759], ["Nb", 0.2923, 0.3554, 0.6921], ["O", 0.0666, 0.3575, 0.6184], ["Si", 0.3088, 0.9966, 0.9552], ["Si", 0.7524, 0.4911, 0.5949], ["O", 0.3365, 0.1898, 0.5744], ["O", 0.8629, 0.51, 0.7609], ["O", 0.3887, 0.2285, 0.6976], ["O", 0.0564, 0.7026, 0.6527], ["O", 0.9963, 0.5186, 0.9687], ["O", 0.1781, 0.3497, 0.5742]]}, "definitions": "The barrier for holes is the channel's valence edge less the insulator's, and that for electrons is the insulator's conduction edge less the channel's. By our own rule, the glass's valence edge passes over one filled level for every 20 anions, which in oxides usually puts it 0.2 to 0.7 eV under the highest, and with nitrogen can put it further. Its conduction edge passes over up to as many empty levels that are spread over fewer than ten atoms.", "run_times": ["r²SCAN and HSE06 on the channel's crystal (8 atoms): 8 s on 16 vCPUs (Intel Xeon).", "melt, quench and vibrations of the glass with PET-MAD, 6 runs (104 atoms): 1,826 to 2,383 s each on 4 vCPUs (AMD EPYC, Intel Xeon).", "r²SCAN relaxation of the glass in the DFT code, 6 runs (104 atoms): 190 to 416 s each on 16 vCPUs (AMD EPYC).", "levels of the glass in the DFT code, once with HSE06 and twice with dielectric-dependent PBE0, 6 runs (104 atoms): 345 to 528 s each on 16 vCPUs (AMD EPYC).", "melt and quench of the insulator on the channel with PET-MAD, 10 runs (277 atoms): 745 to 1,932 s each on 16 vCPUs (AMD EPYC, Intel Xeon).", "r²SCAN relaxation of the stack in the DFT code, 10 runs (373 atoms): 228 to 494 s each on 16 vCPUs (AMD EPYC, Intel Xeon)."]}